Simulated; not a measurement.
{"formula": "AgNiIrF6", "space_group": "P-31c", "property": "electric field gradients and quadrupole couplings", "method": {"name": "r²SCAN+U (U = 2.4 eV on Ni)", "program": "our DFT code", "known_error": "These runs use our DFT code's usual PAW data, as the ground state did."}, "notes": ["The gradients are for atoms at rest. Vzz is the tensor's principal value of largest size. A coupling is the size of eQVzz/h, for the isotope's tabulated quadrupole moment Q (Stone, IAEA, INDC(NDS)-0833, 2021).", "Spin–orbit coupling is left out, which can move the gradients at and beside Ir. In our tests it moved some heavy elements' by next to nothing, and Bi's in Bi₂Se₃ by over half.", "The gradients are those of the magnetic state, whose order, uneven filling of the orbitals or slight distortion can give a site a gradient or an asymmetry that the structure's symmetry forbids. Where it makes a site's atoms differ, the largest is given. An NQR line leaves out the hyperfine field of that order, which would split it.", "The remaining notes are on the crystal's structure and ground state.", "In our tests on five chlorides and bromides, the gap in r²SCAN with a U was up to 1.5 eV too narrow. We have tested no fluoride, whose gap may be several eV too narrow.", "With spin–orbit coupling a gap in r²SCAN+U is usually too narrow, so it needn't be nearer the real one than the gap without.", "r²SCAN+U can choose the wrong magnetic order, or give one to a crystal that really has none."], "caution": "Some of these results are doubtful; see the notes after them.", "values": {"sites": {"Ag": {"Vzz_1e21_V_per_m2": -2.69, "asymmetry": 0.0}, "Ni": {"Vzz_1e21_V_per_m2": 0.54, "asymmetry": 0.0, "isotope": "61Ni", "quadrupole_coupling_size_MHz": 2.11, "highest_NQR_line_MHz": 1.06}, "Ir": {"Vzz_1e21_V_per_m2": -3.5, "asymmetry": 0.0, "Vzz_axis": "along c", "isotope": "191Ir", "quadrupole_coupling_size_MHz": 69.0, "highest_NQR_line_MHz": 34.5}, "F": {"Vzz_1e21_V_per_m2": 12.8, "asymmetry": 0.91}}}, "structure": {"cell": {"a": 5.334, "c": 10.361}, "sites": [["Ag", "2b", 0, 0, 0], ["Ni", "2c", "1/3", "2/3", 0.25], ["Ir", "2d", "2/3", "1/3", 0.25], ["F", "12i", -0.0001, 0.3557, 0.6482]], "relaxed_in": "r²SCAN+U (U = 2.4 eV on Ni)", "starting_structure": "a calculated one from the Alexandria database"}, "ground_state": {"method": "r²SCAN+U", "program": "our DFT code", "energy_above_hull_meV_per_atom": 51, "magnetic_order": "antiferromagnetic", "kind_of_order_is_decided_in_this_method": false}, "notes_on_the_results": {"notes": ["By Löwdin's projections in our DFT code, Ir's d orbitals hold 7.15 electrons, and dxy + dx²−y² − (dxz + dyz)/2 − dz² is −0.18, with z along the axis of Vzz. These counts move charge from anions to cations, so they compare only between sites with like neighbours, and to about 0.03 electron. A positive imbalance makes Vzz more positive, but uneven p orbitals, which aren't counted, often outweigh it.", "The gradient at Ir is less sure than the known error says.", "The gradient at Ni is less sure than the known error says. In our repeats of gradients over 0.3 × 10²¹ V/m² that passed our other checks, our DFT code's and VASP's sizes differed by over a quarter at 17 of 48 sites of Ni, against 4% of the sites of most other elements.", "Where the asymmetry is near 1, Vzz's sign and axis say little.", "The remaining notes are on the crystal's structure and ground state.", "The magnetic order is undecided, since the lowest states are too close to rank with confidence.", "The gap depends on the order: in r²SCAN+U and on the same k-points, another state, with a net moment of 2.0 μB per formula unit, has a gap that is 0.05 eV narrower."]}, "run_times": {"this_property": ["Our DFT code, r²SCAN+U single point with electric field gradients (18 atoms, 196 k-points, spin-polarised): 89 s on 4 vCPUs (Intel Xeon).", "Our DFT code, r²SCAN+U single point (18 atoms, 196 k-points, spin-polarised): 42 s on 16 vCPUs (AMD EPYC).", "Together these used 17 vCPU-minutes."]}}